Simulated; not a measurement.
{"formula": "HfVBr6", "space_group": "P-31m", "property": "lattice thermal conductivity", "of": {"temperature_K": 300}, "method": {"name": "the phonons' Boltzmann equation with three-phonon, four-phonon and isotope scattering but none by spins, and wave-like tunnelling between branches, on forces from r²SCAN+U+rVV10", "program": "The DFT code, phono3py 4.13 and FourPhonon 1.3, with our own scripts for the force constants", "known_error": "In our test of r²SCAN+rVV10 near 300 K on 14 crystals of layers or chains, and none of molecules, it was typically a factor of 1.4 from the measured value, and mostly too high. None of those was a metal or a magnet, or held hydrogen."}, "notes": ["The crystal is taken as perfectly ordered, and any mixing of its elements on one kind of site, as in a solid solution, would usually lower the conductivity, and greatly if their masses differ widely.", "The conductivity is a mean over directions, for the perfect lattice as it is at 0 K, whether or not that survives to this temperature.", "The force constants were fitted to the forces in 54 randomly displaced supercells, with Born charges found by perturbation theory with PBEsol+U, on the crystal as relaxed in that, with a U of 2.4 eV on V.", "Across weak bonds the value is the least sure: in three layered crystals, other random supercells moved it by 11 to 24%, and the ratio of the best direction to the worst by up to 37%.", "The forces are those of the antiferromagnetic state that was calculated, at 0 K. Heat that the spins carry is left out, and so is their scattering of phonons. That scattering would lower the lattice's part, above all where the spins are disordered. In our test at 300 K, MnF₂, MnO and MnTe, and NiO and Fe₂O₃ with a U, came out at 0.7 to 1.4 times their measured conductivities, but Cr₂O₃ at 3.4 times.", "The strongest bonds set the cubic forces' share, which says little of a loosely held atom.", "The carriers' medians are weighted by the heat that each mode carries, and that of the free path needn't be the product of the other two. These medians follow whichever modes still carry the heat, so more scattering can raise them.", "The carriers' speed along a direction is only its part that way, and the figures that name no direction are of the mean.", "Branches are counted from the lowest at each wavevector.", "The phonons' mesh has 1,331 wavevectors, and a listed mode's share of the heat is that of all its equivalent wavevectors together. The modes nearest Γ also stand for the longer waves that the mesh misses, so their shares, and those of the lowest frequencies, depend on the mesh. The four-phonon rates are sampled at random, so the lifetime and share of a mode that is scattered mostly that way can be far off.", "Tunnelling between branches is in the conductivity, and is left out of the shares of the heat and of the medians.", "The heat capacity and the diffusivity too are the vibrations' alone.", "Wavevectors q are in the reciprocal axes of the conventional cell.", "The values leave out spin–orbit coupling.", "The remaining notes are on the crystal's structure and ground state.", "In our tests on five chlorides and bromides, the gap in r²SCAN with a U was up to 1.5 eV too narrow.", "r²SCAN+U+rVV10 can choose the wrong magnetic order, or give one to a crystal that really has none."], "caution": "Some of these results are doubtful; see the notes after them.", "values": {"conductivity_W_per_m_K": 2.8, "conductivity_by_axis_W_per_m_K": {"a": 0.61, "b": 0.61, "c": 7.0}, "isotopically_pure_conductivity_W_per_m_K": 2.8, "conductivity_in_100_nm_grains_W_per_m_K": 1.9, "conductivity_by_axis_within_one_100_nm_grain_W_per_m_K": {"a": 0.49, "b": 0.49, "c": 4.8}, "frequency_below_which_heat_is_carried_in_100_nm_grains_cm-1": {"50%": 36, "90%": 102}, "percent_of_heat_by_the_lowest_three_branches_in_100_nm_grains": 57, "lattice_thermal_diffusivity_mm2_per_s": 2.1, "isochoric_heat_capacity_MJ_per_m3_K": 1.33, "heat_carriers": {"median_free_path_nm": 35, "median_speed_km_per_s": 2.6, "median_lifetime_ps": 13, "percent_of_heat_capacity_that_carries_half_the_heat": 1.6}, "heat_carriers_along_the_best_direction": {"median_speed_km_per_s": 2.7, "median_lifetime_ps": 14, "percent_of_heat_capacity_that_carries_half_the_heat": 1.2}, "heat_carriers_along_the_worst_direction": {"median_speed_km_per_s": 0.8, "median_lifetime_ps": 11, "percent_of_heat_capacity_that_carries_half_the_heat": 0.81}, "frequency_below_which_heat_is_carried_cm-1": {"50%": 35, "90%": 73}, "percent_of_heat_by_frequency_cm-1": {"0 to 20": 21, "20 to 40": 42, "40 to 60": 18, "60 to 80": 11, "80 to 100": 1, "100 to 120": 2, "120 to 140": 0, "140 to 160": 0, "160 to 180": 1, "over 180": 4}, "percent_of_heat_by_branch": {"1": 20, "2": 15, "3": 31, "4": 13, "5": 2, "6": 3, "7 to 24": 16}, "modes_that_carry_the_most_heat": [{"branch": 3, "at": "q = (1/11, 0, 1/11)", "equivalent_wavevectors": 12, "frequency_cm-1": 18, "speed_km_per_s": 3.4, "lifetime_ps": 60, "percent_of_heat": 6.2}, {"branch": 3, "at": "q = (1/11, 0, 2/11)", "equivalent_wavevectors": 12, "frequency_cm-1": 34, "speed_km_per_s": 3.4, "lifetime_ps": 53, "percent_of_heat": 4.5}, {"branch": 3, "at": "q = (2/11, 0, 2/11)", "equivalent_wavevectors": 12, "frequency_cm-1": 35, "speed_km_per_s": 3.3, "lifetime_ps": 33, "percent_of_heat": 2.4}, {"branch": 2, "at": "q = (2/11, 1/11, 1/11)", "equivalent_wavevectors": 12, "frequency_cm-1": 20, "speed_km_per_s": 2.8, "lifetime_ps": 33, "percent_of_heat": 1.6}, {"branch": 2, "at": "q = (2/11, 0, 1/11)", "equivalent_wavevectors": 12, "frequency_cm-1": 18, "speed_km_per_s": 2.8, "lifetime_ps": 29, "percent_of_heat": 1.5}, {"branch": 3, "at": "q = (0, 0, 1/11)", "equivalent_wavevectors": 2, "frequency_cm-1": 17, "speed_km_per_s": 3.6, "lifetime_ps": 69, "percent_of_heat": 1.5}, {"branch": 2, "at": "q = (3/11, −1/11, 1/11)", "equivalent_wavevectors": 12, "frequency_cm-1": 20, "speed_km_per_s": 2.9, "lifetime_ps": 29, "percent_of_heat": 1.5}, {"branch": 3, "at": "q = (2/11, −1/11, 2/11)", "equivalent_wavevectors": 6, "frequency_cm-1": 35, "speed_km_per_s": 3.4, "lifetime_ps": 38, "percent_of_heat": 1.4}], "heat_capacity_weighted_anharmonic_linewidth_percent_of_frequency": 2.2, "cubic_forces_at_classical_thermal_displacements_percent_of_harmonic": 20, "four_phonon_percent_of_heat_carrying_phonons_scattering": 23, "tunnelling_percent_of_conductivity": 2}, "structure": {"cell": {"a": 6.594, "c": 6.38}, "sites": [["Hf", "1a", 0, 0, 0], ["V", "1b", 0, 0, 0.5], ["Br", "6k", 0.3157, 0, 0.2478]], "relaxed_in": "r²SCAN+U+rVV10 (U = 1 eV on V)", "starting_structure": "a calculated one, made by putting other elements into a structure from the Materials Project or the Crystallography Open Database and relaxing it with the learned potential PET-OMat"}, "ground_state": {"method": "r²SCAN+U+rVV10", "program": "dft", "energy_above_hull_meV_per_atom": 14, "magnetic_order": "antiferromagnetic"}, "notes_on_the_results": {"notes": ["The conductivity would be 37% higher without four-phonon scattering, and 1% higher in the relaxation-time approximation.", "Our own correction for the longest sound waves, which phono3py's mesh samples poorly, gives 5% of the conductivity.", "The grains' walls are taken to scatter every phonon. The conductivity in grains includes 0.06 W/(m K) of tunnelling, which was calculated again with the walls' scattering added to the modes' widths. The values by axis within one grain include tunnelling.", "By the fitted force constants, the lowest optical mode at Γ is 50 cm⁻¹, moving the atoms mostly perpendicular to c, with 100% of its kinetic energy on Br; and the lowest mode of the waves that double the cell, at M, is 15 cm⁻¹, moving the atoms mostly along c, with 67% of its kinetic energy on Br and 26% on Hf. Under 40 cm⁻¹ the fit can be off by tens of cm⁻¹, and can hide a weak instability. A mode can be low because its atoms are heavy, so these shares needn't show which atom is held most loosely.", "A separate calculation of its harmonic spectrum, by frozen waves, found no imaginary mode at its own wavevectors."]}, "run_times": {"this_property": ["Drawing of randomly displaced supercells: 1 s on 4 vCPUs (AMD EPYC).", "r²SCAN+U+rVV10 single point, 58 runs (spin-polarised): from 10 s (48 atoms, 2 k-points) to 76 s (80 atoms, 4 k-points) on 16 vCPUs, summing to 31 min.", "PBEsol+U single point (16 atoms, 32 k-points, spin-polarised): 24 s on 4 vCPUs (Intel Xeon).", "PBEsol+U relaxation, 2 runs (16 atoms, spin-polarised): 11 s (75 k-points, 2 steps) and 14 s (32 k-points, 7 steps) on 16 vCPUs (Intel Xeon).", "PBEsol+U single point with band energies, 2 runs (16 atoms, 75 k-points, spin-polarised): 14 s (bands at 18 k-points) and 17 s (bands at 26 k-points) on 16 vCPUs (Intel Xeon).", "PBEsol+U DFPT permittivity and Born charges with their ground state (16 atoms, 48 k-points, further k-points of its own for the field's response, spin-polarised): 2.9 min on 16 vCPUs (Intel Xeon).", "phono3py and FourPhonon, phonon Boltzmann transport with three-phonon scattering and randomly sampled four-phonon processes, after a fit of force constants to given forces (8 atoms, 1,331 three-phonon q-points): 4.2 min on 16 vCPUs (AMD EPYC).", "Together these used 11 vCPU-hours."]}}